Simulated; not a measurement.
{"formula": "RhCu6Au2", "space_group": "P6/mmm", "property": "magnetic ground state among collinear orders", "method": {"name": "r²SCAN", "program": "dft", "known_error": "On metals with no moment on V to Ni or in an f shell in our tests, it told rightly whether a magnet has a net moment or is an antiferromagnet in 4 of 7, gave moments to 7 of 18 that have no magnetic order, and made weak magnets' moments several times too large. Its competing phases and elements may have used any of our builds. Put on one zero, their energies agreed within 0.13 meV per atom in nine of ten, but about one magnetic run in fifty ended in another state."}, "notes": ["The moments are spins alone, and a site's is that within a sphere whose radius is about 0.4 of its atom's shortest bond.", "The values with spin–orbit coupling rest on a further run, with no atom moved and the spins started along c. All the others leave it out.", "The magnetic orders were compared without spin–orbit coupling, which is strong on Rh, and can change which is lowest."], "caution": "Some of these results are doubtful; see the notes after them.", "structure": {"cell": {"a": 7.219, "c": 2.642}, "sites": [["Rh", "1a", 0, 0, 0], ["Cu", "6k", 0.3287, 0, 0.5], ["Au", "2c", "1/3", "2/3", 0]], "relaxed_in": "r²SCAN", "starting_structure": "a calculated one from the Alexandria database"}, "values": {"magnetic_order": "antiferromagnetic", "kind_of_order_is_decided_in_this_method": false, "net_moment_μB_per_formula_unit": 0.0, "site_moments_μB": {"Rh": [0.43, -0.43]}, "with_spin_orbit": {"sizes_of_spin_moments_μB": {"Rh": 0.46}}, "without_it_on_the_same_k_points": {"sizes_of_spin_moments_μB": {"Rh": 0.47}}, "list_of_orders": [{"order": "parallel spins", "energy_meV_per_magnetic_atom": 0}, {"order": "the ground state's order (spins opposed in 2/3 of the Rh–Rh pairs at 7.22 Å)", "energy_meV_per_magnetic_atom": 0.7}, {"order": "no moments", "energy_meV_per_magnetic_atom": 25}]}, "ground_state": {"method": "r²SCAN", "program": "dft", "energy_above_hull_meV_per_atom": 84}, "notes_on_the_results": {"notes": ["By their coarse meshes of k-points, the list's energies can be several meV off.", "The magnetic order is undecided, since the lowest states are too close to rank with confidence. One of them has a net moment of 0.4 μB per formula unit, and the values are for another. Spins are parallel out to 5.28 Å, and opposed in 2/3 of the Rh–Rh pairs at 7.22 Å and in 2/3 at 7.69 Å. The spins form alternating (100) layers, 6.3 Å apart. DFT often gives a metal weak moments that the real one lacks, so this one's may not be real.", "This is the lowest state found from seven collinear starts. The list's distances and energies, per Rh, are from rougher runs with fewer k-points, on the structure relaxed from parallel spins. With the two compared states relaxed and with the full k-points, this state lies 2.4 meV per Rh below parallel spins."]}}